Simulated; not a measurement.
{"fragment": "CO", "formula": "CO", "covered_by": "Al(CH3)*, 6 in the cell, or 6.6 a nm²", "face": "CoAl(110)", "about": "Part of a network of reactions for the thermal atomic layer deposition of CoAl on itself. The slab was cut from the crystal at rev-vdW-DF2's lattice (a = 2.839 Å), and is 6.2 Å thick, with its lowest 50% of atoms held and Al and Co outermost. It's the face that NiAl and RhAl have lowest in rev-vdW-DF2, and its surface energy is 5% above that of CoAl's own lowest, (210), at the middle of the film's range of chemical potentials. In rev-vdW-DF2's tests of this slab with Cl, CO and an adatom, a finer k-mesh than the energies' moved an energy of adsorption by up to 0.02 eV (0.8%), a wider cell (where the site was the same) by 0.006 eV (0.3%), and more held layers by 0.04 eV (1.9%), where the percentages are of those energies' mean size. The clean slab has no moment in rev-vdW-DF2, but r²SCAN+rVV10 has a magnetic state that is 41 meV an atom lower, which isn't used.", "method": "Plane-wave PAW DFT in our DFT code. rev-vdW-DF2 made the structures and vibrations, from starts that learned potentials proposed, and r²SCAN+rVV10, optB88-vdW and RPBE are single points on those structures. optB88-vdW is close kin to rev-vdW-DF2, so their agreement shows little. RPBE has no dispersion, so it binds large fragments too weakly, to the slab and to each other. A star marks what is adsorbed. Energies are electronic, with no zero-point energy unless they say so. PET-MAD ran with D3 dispersion. The slab is Al32Co32, with its lowest 32 atoms held, in a cell of 0.91 nm² by 25 Å, with a dipole correction. Its k-mesh is 2×2 shifted for structures and 3×3 shifted for energies, which are extrapolated from a Gaussian smearing of 0.2 eV. Each energy had a search for lower electronic states. rev-vdW-DF2's also tested for a magnet, and the other methods have spin only where it found one. In a bond or a structure the slab's atoms are marked (s) and the layer's (l), and z is from the slab's highest atom under the layer alone. Atoms count as bonded within 1.22 times the sum of their covalent radii plus 0.1 Å, and hollows of different stacking aren't told apart. Wavenumbers are with the slab held still, so by the reduced mass the stretch of a bond to one of its atoms is too low, by up to about half where that atom is much the lighter. The layer is held still too, so the stretch of a heavy atom's bond to one of its light atoms can be several times too low. The layer's copies are spectators, and whatever the equation names is added to them. Every structure has that same count, which stay whole on the slab but are arranged anew, and its energy is taken against the layer alone, as its own search arranged it, which needn't be the lowest way. What is added can squeeze the spectators into the rest of a small cell, which can cost more than on a wide face at this coverage. Only a metal atom that is added, bare or in a complex, may bond to spectators, and not if one of its ligands is their like. Any other bond to one counts as another species, and so as another step. Whether such a layer would form, or last at a process's temperature, isn't tested here.", "the_layer_alone_in_rev-vdW-DF2": {"copies_by_their_bonds": {"Al to 2 Al and 2 Co": 6}, "contacts_of_bonding_length_between_copies": {"Al–Al": 4}}, "known_errors": ["Against 9 binding energies of H, O and small molecules on Ru, Rh and Ir, derived from measurements, the mean absolute error was 0.33 eV (29% of the mean size) in rev-vdW-DF2, 0.49 (43%) in r²SCAN+rVV10, 0.33 (29%) in optB88-vdW and 0.29 (25%) in RPBE. In rev-vdW-DF2, all of them were too strong. RPBE's error is mostly that of NH₃ and two alkanes, which it binds too weakly or not at all. In rev-vdW-DF2, 7 differences between them of over 0.2 eV (0.61 on average) were 25% off, and 100% had the right sign. So rev-vdW-DF2 missed our pass mark (0.2 eV and 25%, with differences under 50% off and 85% right in sign). Trends between faces are barely tested. No measured case had a halogen, a precursor or a large ligand, or was on Mo or a compound.", "That check is of clean faces. Among spectators only two values were checked, water's binding among O on Ru and CO's barrier to burning among O on Rh (with 0.44 of a layer, against the measured 0.5), and the mean absolute error was 0.18 eV (20% of the mean size) in rev-vdW-DF2, 0.33 (37%) in r²SCAN+rVV10, 0.18 (21%) in optB88-vdW and 0.27 (30%) in RPBE. These are too few for a pass.", "A lower arrangement may exist. A fragment that is no step's reactant has seldom had such a start.", "Of 161 random states and tops on covered faces, a search twice as long from another seed found one lower by over 0.1 eV for 29 (18%), by 1.12 eV at most, and only a higher one for 25. It found one for 1 of the 2 that had none.", "In 14 random cases with no spin in the narrower cells, VASP's r²SCAN+rVV10 gave the saddles' heights over their two ends within 0.008 eV of this program's on average (1.0% of their mean size), and 0.04 eV at worst."], "search": "The learned potential PET-MAD relaxed 64 starts, and then 32 changes to the lowest. Some were set aside, as it bonded to a spectator (9 starts). Another learned potential relaxed the lowest again. DFT relaxed 2 of the proposed structures.", "reaction": "CO(g) → CO*", "its_energy_eV": {"covered": {"rev-vdW-DF2": -1.74, "r²SCAN+rVV10": -2.12, "optB88-vdW": -1.66, "RPBE": -0.99, "range": "1.13 eV, 69% of their mean size (0.46 eV without RPBE)", "signs": "agree"}, "clean": {"rev-vdW-DF2": -2.3, "r²SCAN+rVV10": -2.53, "optB88-vdW": -2.23, "RPBE": -1.9}}, "rise_from_the_clean_face_eV": {"rev-vdW-DF2": 0.56, "r²SCAN+rVV10": 0.41, "optB88-vdW": 0.57, "RPBE": 0.91, "range": "0.50 eV, 82% of their mean size (0.16 eV without RPBE)", "signs": "agree"}, "in_rev-vdW-DF2": {"bonded": "C to 1 Co", "bonded_on_the_clean_face": "C to 1 Co", "bonds_to_the_slab_Å": {"C1–Co(s)": [1.72]}, "own_bonds_Å": {"C1–O2": 1.17}, "bader_charge_e": -0.4, "bader_charges_e": {"C1": 0.76, "O2": -1.16}, "work_function_eV": {"the_layer_alone": 4.23, "with_it": 4.3}, "wavenumbers_cm-1": "65 93 444 449 465 1896", "to_the_nearest_spectators_Å": ["O2–H(l) 2.74", "C1–Al(l) 4.04", "C1–Al(l) 4.11"], "structure_Å": "C1 0.00 0.00 1.67; O2 0.00 0.00 2.84; Co(s) 0.00 0.00 -0.05; H(l) -1.67 1.90 3.89; Al(l) 2.26 -3.34 1.84; Al(l) 2.35 3.37 1.79"}, "run_times": ["a search for a fragment's layers with the learned potential PET-MAD (119 atoms): 3,109 s on 16 vCPUs (AMD EPYC).", "anneals by molecular dynamics, and relaxations with a learned potential, and not DFT (94 atoms): 116 s on one shared H100.", "relaxations with a learned potential, and not DFT, 2 runs (94 to 96 atoms): 1 s each on one shared H100.", "rev-vdW-DF2 relaxation of a slab in our DFT code, 6 runs (94 to 96 atoms): 56 to 166 s each on 16 vCPUs (AMD EPYC).", "rev-vdW-DF2 single point on a slab in our DFT code, with a search for lower electronic states, 3 runs (94 to 96 atoms): 27 to 1,259 s each on 16 vCPUs (AMD EPYC, Intel Xeon).", "a search for a fragment's poses with the learned potential PET-MAD (66 atoms): 121 s on 16 vCPUs (AMD EPYC).", "a search for a fragment's poses among spectators with the learned potential PET-MAD (96 atoms): 394 s on 16 vCPUs (Intel Xeon).", "r²SCAN+rVV10 single point on a slab in our DFT code, with a search for lower electronic states, 2 runs (94 to 96 atoms): 108 to 168 s each on 16 vCPUs (AMD EPYC, Intel Xeon).", "optB88-vdW single point on a slab in our DFT code, with a search for lower electronic states, 2 runs (94 to 96 atoms): 39 to 57 s each on 16 vCPUs (AMD EPYC).", "RPBE single point on a slab in our DFT code, with a search for lower electronic states, 2 runs (94 to 96 atoms): 34 to 39 s each on 16 vCPUs (AMD EPYC, Intel Xeon).", "rev-vdW-DF2 force constants of an adsorbate by finite differences in our DFT code (96 atoms): 244 s on 16 vCPUs (Intel Xeon)."]}